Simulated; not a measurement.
{"formula": "Ho2O2Se", "space_group": "P-3m1", "property": "Bader charges", "method": {"name": "r²SCAN, with Bader's analysis of the density", "program": "our DFT code", "known_error": "In our tests on ten compounds of lanthanides with 4f in the core, our DFT code's charge on the lanthanide was 0.03 to 0.08 e higher than VASP's, and no other element's differed by more."}, "notes": ["A Bader charge is not an oxidation state: in a salt it's usually smaller, and in an alloy it also counts how the atoms share the space.", "Our own script averages the atoms' charges, and gives any maximum of the density on a bond between two like atoms of a non-metal or metalloid to those atoms.", "The remaining notes are on the crystal's structure and ground state.", "Ho is calculated as trivalent, with its 4f electrons held in the core, so their moment and levels are left out. Its PAW file is pslibrary's, regenerated with an added f projector that was set by agreement with VASP.", "The gap in r²SCAN is usually too narrow, but the 4f levels that are left out, above all Pr's and Tb's, can really lie inside a wide gap, and make the real one narrower still."], "values": {"mean_charges_e": {"Ho": 2.09, "O": -1.42, "Se": -1.34}, "mean_basin_volumes_Å3": {"Ho": 13.9, "O": 13.9, "Se": 28.9}}, "structure": {"cell": {"a": 3.8, "c": 6.754}, "sites": [["Ho", "2d", "1/3", "2/3", 0.2915], ["O", "2d", "1/3", "2/3", 0.6253], ["Se", "1a", 0, 0, 0]], "relaxed_in": "r²SCAN", "starting_structure": "a measured one from the Crystallography Open Database"}, "ground_state": {"method": "r²SCAN", "program": "our DFT code", "energy_above_hull_meV_per_atom": 0, "magnetic_order_without_4f_moments": "none"}, "notes_on_the_results": {"notes": ["The remaining notes are on the crystal's structure and ground state.", "An estimate puts this formula's other structure higher. It rests on a stored DFT result in VASP's r²SCAN+rVV10, shifted by a fit to the scale of our DFT code's r²SCAN. Only the shift depends on a structure that a learned potential relaxed."]}, "run_times": {"this_property": ["Our DFT code, r²SCAN single point with Bader charges (5 atoms, 576 k-points): 8 s on 4 vCPUs (AMD EPYC)."]}}